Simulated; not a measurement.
{"formula": "Mn2Pd2Au3", "space_group": "C2/m", "property": "magnetocrystalline anisotropy and orbital moments", "method": {"name": "r²SCAN with spin–orbit coupling, in the projected form, by second variation, summed by tetrahedra", "program": "dft", "known_error": "On 20 ferromagnetic metals in our tests, given their measured structures and orders, it had the measured easy direction for 16 and the anisotropy constant within a factor of two for 10, but another order can reverse its sign. r²SCAN has no unique form for spins that can tilt. On 60 random magnets with small cells, in the DFT code but with smearing, older PAW data and coarser k-meshes, the spin–orbit part in its multicollinear form, which we trust less, differed from the projected form's by a median of 21%, and had the other sign for 6. In the projected form, second variation came within 10% of self-consistent runs for 56 of the 58 of those that had both."}, "notes": ["In the calculated order, spins are opposed in all of the Mn–Mn pairs at 3.05 Å and in none at 3.92 Å. The real crystal's pattern can be another.", "With so heavy an element, second variation can be a third off a self-consistent result.", "The anisotropy is for 0 K, and includes the dipolar energy. We haven't tested the orbital moments against measurements.", "An element's sites are numbered as they come in the structure.", "The remaining notes are on the crystal's structure and ground state.", "r²SCAN can give a metal moments that are too large, or that the real one lacks, and can choose the wrong order."], "caution": "The crystal's structure or ground state is in some doubt; see the notes after the results.", "values": {"anisotropy_constant_MJ_per_m3": 0.06, "anisotropy_energy_meV_per_magnetic_atom": 0.021, "easy_axis": "[−0.02 1 −0.01]", "hard_axis": "[−0.07 0 1]", "direction_is_clear_of_the_k_point_error": false, "orbital_moments_μB": {"spins along [−0.02 1 −0.01]": {"Mn": 0.01, "Pd": 0.001, "Au1": 0.024, "Au2": 0.007}, "spins along [1 0.08 0.33]": {"Mn": 0.006, "Pd": 0.005, "Au1": 0.022, "Au2": 0.007}}}, "structure": {"cell": {"a": 8.919, "b": 3.922, "c": 6.495, "beta": 99.06}, "sites": [["Mn", "4i", 0.4216, 0, 0.2736], ["Pd", "4i", 0.2831, 0, 0.8563], ["Au", "2a", 0, 0, 0], ["Au", "4i", 0.1385, 0, 0.4264]], "relaxed_in": "r²SCAN", "starting_structure": "a calculated one from the Alexandria database"}, "ground_state": {"method": "r²SCAN", "program": "dft", "energy_above_hull_meV_per_atom": 26, "magnetic_order": "antiferromagnetic"}, "notes_on_the_results": {"notes": ["Spin–orbit coupling is added to the collinear state by second variation. In r²SCAN the spin moments within atomic spheres are Mn ±4.21, Au1 ±0.08 μB.", "The easiest direction comes out as [−0.02 1 −0.01]. Spins along [1 0.08 0.33] cost 0.021 meV per magnetic atom more, and along [−0.07 0 1], the hardest, 0.597. The barrier between the first two is K = 0.060 MJ/m³, to within about 0.030 from the k-points and how they are summed. K is too near its error, so which direction is easier isn't settled.", "In meV per magnetic atom, the energy along [1 0.08 0.33] less that along [−0.02 1 −0.01] is made of −0.056 from spin–orbit coupling in second variation with smearing, −0.001 from removing the smearing and +0.078 from the dipolar fields between the atoms (without a sample's shape). Half the change in each element's spin–orbit energy is Mn −0.019, Pd −0.061, Au +0.049. That splits what two elements cause together equally between them, and would add up to the first part if second order were exact. Here the shares add up to −0.031, which is far from it, so they are at best a rough guide to which element causes the anisotropy.", "Orbital moments are means over a site's atoms, projected on orthogonalised (Löwdin) atomic orbitals, in second variation, and positive where parallel to the atom's spin.", "The dipolar part is summed over the spin density of the run without spin–orbit coupling. It leaves out each atom's field on itself, taking an atom to be all the points that lie nearest to it. With touching spheres as the atoms, it would be +0.077 meV per magnetic atom, in place of +0.078.", "In its projected form, r²SCAN sees the spin density only along the direction that is being tested, so a tilt of the spins away from that direction has no exchange field.", "The finest k-mesh has 5,400 points. The directions' energies are summed on it by tetrahedra, which have no smearing but converge more slowly with the k-mesh. The density, the spin and orbital moments and the elements' shares have a Gaussian smearing of 0.1 eV. The PAW data and the cutoff, of 528 eV, are the defaults of the DFT code.", "The remaining notes are on the crystal's structure and ground state.", "The crystal's relaxation moved far from the starting structure."]}, "run_times": {"this_property": ["r²SCAN single point (14 atoms, 200 k-points, spin-polarised): 35 s on 16 vCPUs (Intel Xeon).", "NumPy and SciPy, dipolar sum over the spin density: 4 s on 16 vCPUs (Intel Xeon).", "r²SCAN single point with force-theorem magnetic anisotropy, continued from the converged state, 2 runs (14 atoms, 200 k-points, spin-polarised): 18 min (1,600-point k-mesh for the non-self-consistent bands) and 46 min (5,400-point k-mesh for the non-self-consistent bands) on 16 vCPUs (Intel Xeon).", "Together these used 17 vCPU-hours."]}}